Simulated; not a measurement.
{"formula": "HfO2", "space_group": "P2_1/c", "property": "point defect", "of": {"defect": "C on Hf's site"}, "method": {"name": "DD-RSH-CAM supercell at one k-point, with the atoms relaxed from where r²SCAN left them after a search in PBEsol, and corrected for its size, with r²SCAN's changes of energy in a larger supercell of 144 atoms", "program": "VASP 6.6.1, with our DFT code for the band gap and the permittivities, and pydefect 0.10.1 for the correction", "known_error": "This sort of defect wasn't checked systematically, but donors' levels deeper than 0.1 eV were 0.4 eV from measured ones on average, and anion vacancies' 0.2 eV; those tests had no larger supercell and no relaxation in the hybrid. This method failed a later check on impurities of many sorts, though it would have passed without the cases in Ge. It missed 6 of 24 measured levels, and we allowed at most a fifth. With each missed one put at a band edge, it was off by 19% of the gap on average, and a guess of mid-gap by 28%. That leaves out 82 more, which it hadn't settled or hadn't been run for. Of the 17 in hosts other than Ge it missed 3, and was off by 14%, against that guess's 25%."}, "notes": ["Charges from +4 to −4 were calculated, in a supercell of 72 atoms whose images lie 9.5 Å apart. There, at one mean-value k-point, away from Γ, VASP relaxed 101 defect structures with PBEsol, and then, with r²SCAN, the best at each charge that the defect held. A relaxation stops, often at its first step in the second functional, once it is predicted to gain under 4 meV more in the first or 8 meV in the second, and that gain is counted. One that runs out of steps may have up to 50 meV left. The size correction (after Kumagai and Oba) uses a static permittivity of 15 to 20 by axis.", "The remaining notes are on the crystal's structure and ground state.", "The gap in r²SCAN is typically 20 to 30% too narrow, by our tests."], "caution": "Some of these results are doubtful; see the notes after them.", "structure": {"cell": {"a": 5.115, "b": 5.181, "c": 5.296, "beta": 99.48}, "sites": [["Hf", "4e", 0.2238, 0.0419, 0.2918], ["O", "4e", 0.0519, 0.7424, 0.5216], ["O", "4e", 0.4302, 0.1667, 0.6556]], "relaxed_in": "r²SCAN", "starting_structure": "a measured one from the Crystallography Open Database"}, "values": {"host_band_gap_eV": 6.87, "stable_charges": null, "transition_levels": [{"charges": "+4/+3", "above_valence_band_eV": 0.88, "below_conduction_band_eV": 5.99}, {"charges": "+3/+1", "above_valence_band_eV": null, "below_conduction_band_eV": null}, {"charges": "+1/0", "above_valence_band_eV": 1.62, "below_conduction_band_eV": 5.25}, {"charges": "0/-2", "above_valence_band_eV": 5.08, "below_conduction_band_eV": 1.79}, {"charges": "-2/-4", "above_valence_band_eV": 5.7, "below_conduction_band_eV": 1.17}]}, "ground_state": {"method": "r²SCAN", "program": "our DFT code", "energy_above_hull_meV_per_atom": 0, "magnetic_order": "none"}, "notes_on_the_results": {"notes": ["VASP then relaxed the perfect cell and ten of the defect's structures in DD-RSH-CAM, on the same lattice. The perfect cell's atoms moved by up to 0.05 Å, which gained 0.12 eV, and the defect's structures were given the same moves beforehand. The valence-band top is the perfect cell's highest level, moved by r²SCAN's step from its k-point to the true top. The gap of 6.87 eV is DD-RSH-CAM's by our DFT code on r²SCAN's structure, plus the 0.10 eV by which relaxing widened it at the cell's k-point. These values leave out spin–orbit coupling, which hardly changes the ground state's gap. DD-RSH-CAM's share of exact exchange falls from 100% at short range to 22% at long range, which is the inverse of the crystal's electronic permittivity, and is half way between at 0.3 Å. Where a band edge is made of d levels whose shell isn't full, DD-RSH-CAM's gap can be far too wide: by 1 to 3 eV in the monoxides from MnO to NiO (Liu et al., 2020, J. Phys.: Condens. Matter 32, 015502). In our tests it is 0.7 eV too wide in TiO₂, whose shell is empty, and in LiCoO₂, whose cobalt has no moment, it is 6.5 eV where HSE06 gives 4.2.", "The study in r²SCAN has these doubts. The closed shell at a charge of +2 came out unstable beside a stable open one, from whose structure it wasn't started. So a lower form or spin of it may have been missed, and its energy and levels aren't settled. By this method a hole also traps itself in the perfect crystal, by 0.40 eV, so no more than the rest of its depth binds it to the defect. The hybrid started only from its structures, so a level beside a charge of +2 isn't settled here either.", "With r²SCAN, VASP also relaxed the states that are stable or nearly so in a larger supercell, of 144 atoms whose images lie 12.4 Å apart, and corrected them likewise. That changed their energies by +0.31 eV at +3, +0.18 eV at +2, +0.08 eV at +1, +0.07 eV at 0, +0.07 eV at −1, +0.05 eV at −2, +0.05 eV at −3 and 0.00 eV at −4. DD-RSH-CAM wasn't run in that cell, and its energies at those charges are given the same changes.", "As the Fermi level rises through the gap, the defect's charge seems to go from +4 to +3, then +1, then 0, then −2, then −4. (+4/+3) lies 0.88 eV above the valence-band top and 5.99 eV below the conduction-band bottom. (+3/+1) isn't settled, and came out 1.16 eV above the valence-band top and 5.71 eV below the conduction-band bottom. It takes more than one electron at once (negative U), and there the charge +2 lies 0.11 eV higher. (+1/0) lies 1.62 eV above the valence-band top and 5.25 eV below the conduction-band bottom. (0/−2) lies 5.08 eV above the valence-band top and 1.79 eV below the conduction-band bottom. It takes more than one electron at once (negative U), and there the charge −1 lies 0.20 eV higher. (−2/−4) lies 5.70 eV above the valence-band top and 1.17 eV below the conduction-band bottom. It takes more than one electron at once (negative U), and there the charge −3 lies 0.13 eV higher.", "Counting from the valence-band top, the study from r²SCAN's energies, in HSE06's gap of 5.7 eV, has (+3/+1) unsettled at 0.11 eV; (+1/0) at 1.00 eV; (0/−2) at 4.13 eV; (−2/−4) at 4.77 eV. That puts (+1/0) 4.68 eV, (0/−2) 1.56 eV and (−2/−4) 0.92 eV below HSE06's conduction-band bottom. That study's energy at a charge of +1 isn't plain r²SCAN's, whose self-interaction tends to spread a carrier. The trapped hole's energy is taken from its orbital, as calculated in the same structure without that carrier. Not all of that study's levels are settled.", "At a charge of 0, it has 3 O at 1.28 Å, where Hf had 7 O at 2.04 to 2.26 Å (of which 4 O are now 3.14 to 3.44 Å away), and lies 1.3 Å off the site. At a charge of +1, with one unpaired electron and 68% of the atoms' spin on one O, it has 3 O at 1.28 Å, where Hf had 7 O at 2.04 to 2.26 Å (of which 4 O are now 3.12 to 3.44 Å away), and lies 1.3 Å off the site. At a charge of −2, it has 2 O at 1.28 Å, where Hf had 7 O at 2.04 to 2.26 Å (of which 5 O are now 2.58 to 4.13 Å away), and lies 1.8 Å off the site. At a charge of +3, with one unpaired electron and 68% of the atoms' spin on one O, it has 3 O at 1.28 Å, where Hf had 7 O at 2.04 to 2.26 Å (of which 4 O are now 2.66 to 3.45 Å away), and lies 1.4 Å off the site, and one O atom has moved 1.3 Å off its site, and two O have formed a bond of 1.33 Å. At a charge of −4, it has 2 O at 1.42 to 1.47 Å, where Hf had 7 O at 2.04 to 2.26 Å (of which 5 O are now 2.95 to 4.60 Å away), and lies 2.3 Å off the site.", "The defect's own relaxation in DD-RSH-CAM gained 0.16 eV at +4, 0.21 eV at +3, 0.12 eV at +2, 0.12 eV at +1, 0.09 eV at 0, 0.06 eV at −1, 0.10 eV at −2, 0.10 eV at −3 and 0.10 eV at −4. With self-interaction taken out, the study in r²SCAN traps a hole 1.00 eV from the valence-band top, at a charge of +1. Methods can differ by half an eV or more on such a carrier, even on one structure.", "The following capture's numbers are only for information, and aren't settled, since one of its two states isn't counted as stable. At a charge of −2 the defect can capture a hole from the valence-band top, which frees 4.88 eV. The atoms then move, by 6.5 amu^½ Å in mass-weighted distance, and give 3.25 eV to phonons, so the emission peaks at 1.63 eV. Of that relaxation, 0.32 eV is the correction for the cell's size, mostly for the ions' polarisation beyond it. The motion and its forces are only those within the cell. By the forces that set off that motion, the phonons' mean energy is 65 meV, and so the Huang–Rhys factor is 50. That makes the band 1.09 eV wide at half its height in the cold, and 1.18 eV at 300 K. The two states' parabolas cross 0.20 eV up, which is the classical barrier to capture without light. Any error in DD-RSH-CAM's gap passes into these energies. This capture is at the level (−1/−2), 4.88 eV above the valence-band top and 1.99 eV below the conduction-band bottom. That isn't among the levels above, since the state at a charge of −1 misses being stable by 0.20 eV where it comes nearest. In that state, with one unpaired electron and 65% of the atoms' spin on one C, it has 3 O at 1.36 to 1.39 Å, where Hf had 7 O at 2.04 to 2.26 Å (of which 4 O are now 3.00 to 3.23 Å away), and lies 1.0 Å off the site.", "At a charge of −4 it has moved so far that it is really an interstitial beside a vacancy. An electron that might trap itself beside it wasn't sought. Only the nearest neighbours are listed, so longer bonds may be left out.", "The larger supercell raises the level (+4/+3) by 0.31 eV, or 5% of the gap. That move may be false, since the charge +4 wasn't run there and got no change. In the study in r²SCAN, the last hole at a charge of +4 is bound hardly more deeply, if at all, than one that traps itself in the perfect crystal, which gains 0.40 eV with its self-interaction avoided. So it may belong or pass to the host, and that charge may not be stable.", "This defect has no settled list of stable charges in r²SCAN, HSE06 or DD-RSH-CAM, so the functionals aren't compared on those, or on whether it has donor or acceptor levels. Of the levels that can be compared, (+1/0) differs most: r²SCAN, HSE06 and DD-RSH-CAM put it 18%, 13% and 24% of the way up their gaps, and differ by 11% of the gap. Levels that aren't settled in r²SCAN, HSE06 or DD-RSH-CAM are left out of this comparison, and the functionals may differ more on those. These results aren't independent: each hybrid starts from r²SCAN's structures and spins and tries no other charge, and r²SCAN takes HSE06's band edges.", "Across a series of dopants on Hf's site in this crystal, r²SCAN and HSE06 agree on the trend of the levels that both give as values. Among 7 dopants, 18 pairs of those levels have the same charges and lie at least 5% of the gap apart in some functional, and both put 18 of these pairs in the same order. That leaves out any level that one of them doesn't settle, on which they may agree less. On whether a dopant can turn positive, negative, both or neither anywhere in the gap, they agree for 7 of the 7 whose stable charges both give. DD-RSH-CAM has too few of those levels to be compared."]}, "run_times": {"this_property": ["Our DFT code, r²SCAN DFPT permittivity and Born charges with their ground state (12 atoms, 72 k-points, further k-points of its own for the field's response): 16 s on 4 vCPUs (AMD EPYC 9R45).", "Our DFT code, RPA@r²SCAN dielectric matrix at one q-point with its ground state (12 atoms, 4 k-points, 1,243 empty bands, 150 eV screening cutoff): 13 s on 16 vCPUs (AMD EPYC).", "Our DFT code, DD-RSH-CAM single point (12 atoms, 40 k-points): 39 s on 16 vCPUs (AMD EPYC).", "Our DFT code, DD-RSH-CAM's screened stand-in single point with band energies (12 atoms, 40 k-points, bands at 5 k-points): 72 s on 16 vCPUs (AMD EPYC).", "Our DFT code, r²SCAN single point (12 atoms, 72 k-points): 15 s on 4 vCPUs (Intel Xeon).", "Our DFT code, HSE06 single point with band energies (12 atoms, 40 k-points, bands at 5 k-points): 63 s on 16 vCPUs (Intel Xeon).", "Our DFT code, r²SCAN single point with band energies (12 atoms, 126 k-points, bands at 4 k-points): 15 s on 4 vCPUs (Intel Xeon).", "Our DFT code, r²SCAN DFPT Γ-point phonons, permittivity and Born charges with their ground state (12 atoms, 72 k-points, further k-points of its own for the field's response): 29 s on 16 vCPUs (Intel Xeon).", "pydefect, finite-size charge corrections, 129 runs: 1 to 4 s each on 4 vCPUs, summing to 5.5 min.", "Its runs, timed or not, include those on the perfect crystal, and the semilocal search for the defect's structures."]}}